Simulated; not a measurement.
{"formula": "YAuS2", "space_group": "R-3m", "property": "orbital make-up of the electronic states", "method": {"name": "r²SCAN+rVV10, with Löwdin's projections of the states", "program": "our DFT code", "known_error": "In our tests on 61 crystals, our DFT code and VASP agreed within 0.05 eV on a centre and 1 point on a share nine times in ten, but another choice of orbitals often changes a share by 10 to 60% of itself, and typically moves a centre by 0.1 eV, or by 0.3 for an early metal's d and 0.7 for a metal's p."}, "notes": ["Our DFT code projects the states on free atoms' orbitals, made orthogonal by Löwdin's method, and our own script averages over energy, so counts and shares are approximate.", "A shell's centre is the mean energy of the middle 80% of its filled states, over all its element's atoms, and its marks are the means around their 10% and 90% points. Its count includes its share of the bonds, so a formally empty shell has one too.", "Energies are from the valence-band top, and states are counted down to −12 eV, or −17 for Y 4d and S 3p. A shell may have gaps between its marks, so its centre is a mean and needn't be a level. Weight in a distant band can pull a mark far out, and the centre too.", "The shares of the highest filled and the lowest empty state are means over any states that are degenerate with them. Those within 0.3 eV can differ, since a flatter band nearby can outweigh that state.", "The rest of the states lies in shells that aren't named, such as most elements' outer s, or in no orbital, as between the atoms. Most metals' empty p shells aren't projected on, so their neighbours' counts and shares take in part of that weight.", "The d shell of Y is wide enough to take in part of the neighbours' states, so its weight in the filled states can be too high.", "These states are calculated without spin–orbit coupling, which would split Au 5d.", "The remaining notes are on the crystal's structure and ground state.", "The gap in r²SCAN+rVV10 is typically 20 to 30% too narrow, by our tests.", "With spin–orbit coupling a gap in r²SCAN+rVV10 is usually too narrow, so it needn't be nearer the real one than the gap without."], "caution": "The crystal's structure or ground state is in some doubt; see the notes after the results.", "values": {"filled_shells": {"Y 4d": {"electrons_per_atom": 1.7, "centre_eV": null, "lower_mark_eV": null, "upper_mark_eV": -1.1}, "Au 5d": {"electrons_per_atom": 9.6, "centre_eV": -2.47, "lower_mark_eV": -4.4, "upper_mark_eV": -1.1}, "S 3p": {"electrons_per_atom": 4.8, "centre_eV": -2.62, "lower_mark_eV": -4.8, "upper_mark_eV": -0.9}}, "shares_within_0.3_eV_of_the_valence_band_top_percent": {"S 3p": 71, "Au 5d": 24, "Y 4d": 4, "the rest": 2}, "shares_within_0.3_eV_of_the_conduction_band_bottom_percent": {"Y 4d": 64, "S 3p": 7, "Au 5d": 1, "the rest": 28}, "shares_of_the_highest_filled_state_percent": {"S 3p": 76, "Au 5d": 23, "the rest": 2}, "shares_of_the_lowest_empty_state_percent": {"Y 4d": 62, "S 3p": 6, "Au 5d": 1, "the rest": 31}}, "structure": {"cell": {"a": 4.06, "c": 22.081}, "sites": [["Y", "3a", 0, 0, 0], ["Au", "3b", 0, 0, 0.5], ["S", "6c", 0, 0, 0.3968]], "relaxed_in": "r²SCAN+rVV10", "starting_structure": "a calculated one from the Alexandria database"}, "ground_state": {"method": "r²SCAN+rVV10", "program": "our DFT code", "energy_above_hull_meV_per_atom": 78, "magnetic_order": "none"}, "notes_on_the_results": {"notes": ["Part of Y 4d lies far down, among the s bands, which pull its lower mark down to −12.0 eV, and can pull its centre too, which comes out at −3.68 eV, so neither is given as a value.", "The remaining notes are on the crystal's structure and ground state.", "Another structure of this formula, one built by analogy with a form of YCuS₂, in space group Pnma, lies 37 meV per atom below the crystal."]}, "run_times": {"this_property": ["Our DFT code, r²SCAN+rVV10 single point with density of states (4 atoms, 7×7×7 k-mesh, 16×16×16 k-mesh for the density of states): 9 s on 16 vCPUs (AMD EPYC)."]}}